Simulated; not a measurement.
{"formula": "CuFe2O4", "space_group": "Imma", "property": "the electronic and static permittivities, Born charges and optical vibrations at Γ", "method": {"name": "the dielectric response, starting from the crystal as relaxed in r²SCAN+D3", "program": "our DFT code", "run_in": "r²SCAN+D3, with HSE06's ε∞", "as_run": ["Our DFT code calculated the vibrations at Γ and the Born charges in r²SCAN+D3, from the forces and the Berry phases with atoms moved, for the relaxed crystal, in its magnetic order. Perturbation theory here doesn't take that functional with spin, so the electronic permittivity is HSE06's, on the same structure. In our tests HSE06's electronic permittivity was 5% below the measured one in MnO, and 7 to 25% below PBEsol+U's in four oxides."], "by_quantity": ["birefringence: HSE06, on the structure from r²SCAN+D3, of the electrons alone, at long wavelengths; in size", "electronic permittivity: HSE06, on the structure from r²SCAN+D3", "refractive index: HSE06, on the structure from r²SCAN+D3, of the electrons alone, at long wavelengths"], "in_general": "Perturbation theory gives the electronic permittivity and, except in most magnets, the Born charges. Where it can't take the ground state's functional, another stands in. Harmonic vibrations give the ions' part. Against measurements, r²SCAN's electronic permittivity was typically 5% off (HSE06's 2%), at worst 31% high or 66% low, and the top frequency 3%. Across 120 crystals, r²SCAN's static permittivity was typically 4% off below 20, and 21% above. Our DFT code gives the electrons' response and force constants. A repeat uses VASP. Our own scripts take slopes where runs give only forces or Berry phases, impose symmetry and sum rules, find the modes, and apply Gonze and Lee's formulas.", "caveats": ["CuFe₂O₄ is a mostly inverse spinel, cubic when quenched and tetragonal when cooled slowly, with Cu and Fe mixed on the octahedral sites. This is an ordered model of the wholly inverse one, in Imma."]}, "notes": ["Our DFT code calculated the vibrations at Γ and the Born charges in r²SCAN+D3, from the forces and the Berry phases with atoms moved, for the relaxed crystal, in its magnetic order. Perturbation theory here doesn't take that functional with spin, so the electronic permittivity is HSE06's, on the same structure. In our tests HSE06's electronic permittivity was 5% below the measured one in MnO, and 7 to 25% below PBEsol+U's in four oxides."], "caution": "Some of these results are doubtful; see the notes after them.", "structure": {"cell": {"a": 5.758, "b": 5.732, "c": 8.795}, "sites": [["Cu", "4a", 0, 0, 0], ["Fe", "4c", 0.25, 0.25, 0.25], ["Fe", "4e", 0, 0.25, 0.6113], ["O", "8h", 0, 0.0134, 0.2663], ["O", "8i", 0.2323, 0.25, 0.0139]], "relaxed_in": "r²SCAN+D3", "starting_structure": "a guess, made by putting its elements into the structure of NiFe2O4 from the Materials Project"}, "values": {"electronic_permittivity": "5.47 (in HSE06, on the structure from r²SCAN+D3)", "static_permittivity": 17.9, "refractive_index": "2.338 (in HSE06, on the structure from r²SCAN+D3)", "birefringence": "0.16 (in HSE06, on the structure from r²SCAN+D3)", "lowest_optical_vibration_at_Γ_in_cm⁻¹": "109 (in r²SCAN+D3)", "highest_vibration_at_Γ_without_the_longitudinal_shift_in_cm⁻¹": "677 (in r²SCAN+D3)", "highest_vibration_at_Γ_with_the_longitudinal_shift_in_cm⁻¹": 739}, "notes_on_the_results": {"notes": ["Electronic permittivity ε∞, with the ions held: 5.61 along a, 5.77 along b and 5.03 along c, with a mean of 5.47. Well below the gap and above the vibrations, the mean gives a refractive index of 2.338, and the birefringence is 0.160.", "Born charges in e, as means over directions: Cu +1.94 (principal values +1.31, +2.00 and +2.53), Fe1 +4.32 (principal values +3.72, +3.87 and +5.36), Fe2 +3.35, O1 −2.64 (principal values −3.73, −2.71 and −1.48), O2 −2.16 (principal values −3.06, −1.76 and −1.67).", "Static permittivity, with the ions free and the cell held: 23.7 along a, 12.8 along b and 17.1 along c, with a mean of 17.9. Of the 12.4 that the ions add to the mean, 3.27 comes from the vibration at 286 cm⁻¹ (kinetic energy 62% O, 20% Fe and 18% Cu), 2.71 from that at 264 cm⁻¹ (63% O and 29% Fe) and 1.13 from that at 318 cm⁻¹ (56% Fe, 31% O and 13% Cu). The lowest vibration that adds 0.1 or more is at 122 cm⁻¹ (77% Fe and 18% Cu), and adds 0.74. The polar vibrations' mean frequency, weighted by what each adds and taken over inverse squares, is 256 cm⁻¹.", "Optical vibrations at Γ, without the longitudinal shift, run from 109 to 677 cm⁻¹, and number 39. The lowest one's kinetic energy is 81% Cu and 14% Fe, and the highest one's 99% O. With the field that a long polar wave brings, the highest frequency in any direction is 739 cm⁻¹, and that vibration's kinetic energy is 78% O and 20% Fe.", "For comparison, the crystal was relaxed again and calculated wholly in PBEsol, with a U of 7 eV on Cu and 3.5 eV on Fe, without dispersion forces. Its volume there is 1.6% larger. That gives a mean electronic permittivity of 7.59 and a static one of 17.6, with the lowest vibration at 105 cm⁻¹."], "on_the_method": {"caveats": ["D3's coefficients change steeply with this crystal's size, which may have given it a false cell, energy, modulus or magnetic order."]}}, "run_times": {"this_calculation": ["Our DFT code, r²SCAN+D3 finite-difference Γ-point phonons with their ground state (14 atoms, 300 k-points, spin-polarised): 11 min on 16 vCPUs (Intel Xeon).", "Our DFT code, r²SCAN+D3 single point with Berry-phase polarisation, 16 runs (14 atoms, 7×7×7 k-mesh, spin-polarised): 48 s to 2.9 min each on 16 vCPUs, summing to 26 min.", "Our DFT code, HSE06 single point (14 atoms, 72 k-points, spin-polarised): 27 s on 16 vCPUs (AMD EPYC).", "Our DFT code, HSE06 DFPT permittivity and Born charges with their ground state (14 atoms, 72 k-points, spin-polarised): 7.8 h on 32 vCPUs (Intel Xeon).", "Our DFT code, PBEsol+U single point, 5 runs (14 atoms, spin-polarised): from 5 s (48 k-points, light settings) to 16 s (245 k-points) on 4 vCPUs, summing to 50 s.", "Our DFT code, PBEsol+U search for the lowest filling of the orbitals, 2 runs (14 atoms, 16 k-points, spin-polarised, light settings): 6 to 7 s each on 4 vCPUs (Intel Xeon).", "Our DFT code, PBEsol+U relaxation (14 atoms, 72 k-points, spin-polarised, 6 steps): 21 s on 4 vCPUs (Intel Xeon).", "Our DFT code, PBEsol+U single point with band energies (14 atoms, 245 k-points, bands at 94 k-points, spin-polarised): 12 s on 16 vCPUs (Intel Xeon).", "Our DFT code, PBEsol+U single point with band energies, 2 runs (14 atoms, 245 k-points, spin-polarised): 12 s (bands at 15 k-points) and 13 s (bands at 12 k-points) on 4 vCPUs (AMD EPYC).", "Our DFT code, PBEsol+U DFPT Γ-point phonons, permittivity and Born charges with their ground state (14 atoms, 5×5×5 k-mesh, 6×6×6 k-mesh for the field's response in a reduced basis, spin-polarised): 7.3 min on 16 vCPUs (Intel Xeon).", "Together these used 262 vCPU-hours."]}}